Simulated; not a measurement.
{"formula": "Hf3Zr6N", "space_group": "Cmc2_1", "property": "Bader charges", "method": {"name": "r²SCAN, with Bader's analysis of the density", "program": "our DFT code", "known_error": "In our tests on over 100 crystals, our DFT code's and VASP's mean charges of an element differed by 0.01 e in the median, and by about 0.3 e at most, in perchlorates, where our DFT code's match a calculation with all the electrons."}, "notes": ["Sites are numbered by element in the order of the structure's list, and are given only where an element's atoms differ by 0.05 e or more.", "A Bader charge is not an oxidation state: in a salt it's usually smaller, and in an alloy it also counts how the atoms share the space.", "Our own script averages the atoms' charges, and gives any maximum of the density on a bond between two like atoms of a non-metal or metalloid to those atoms.", "Electrons between the atoms, as in an electride, count as an atom's unless the density has a maximum there.", "The values leave out spin–orbit coupling."], "values": {"mean_charges_e": {"Hf": -0.22, "Zr": 0.44, "N": -1.97}, "charges_of_unlike_sites_e": {"Hf1": -0.74, "Hf2": 0.04, "Zr1": 0.56, "Zr2": 0.6, "Zr3": 0.6, "Zr4": 0.13}, "mean_basin_volumes_Å3": {"Hf": 25.0, "Zr": 20.8, "N": 11.7}}, "structure": {"cell": {"a": 9.722, "b": 16.939, "c": 5.143}, "sites": [["Hf", "4a", 0, 0.1112, 0], ["Hf", "8b", 0.1642, 0.387, 0.4992], ["Zr", "4a", 0, 0.2237, 0.5016], ["Zr", "4a", 0, 0.4431, 0.0044], ["Zr", "8b", 0.1634, 0.2785, 0.0053], ["Zr", "8b", 0.1655, 0.0546, 0.4982], ["N", "4a", 0, 0.3343, 0.2582]], "relaxed_in": "r²SCAN", "starting_structure": "a calculated one from the Alexandria database"}, "ground_state": {"method": "r²SCAN", "program": "our DFT code", "energy_above_hull_meV_per_atom": 24, "magnetic_order": "none"}, "run_times": {"this_property": ["Our DFT code, r²SCAN single point with Bader charges (20 atoms, 210 k-points): 61 s on 16 vCPUs (AMD EPYC)."]}}